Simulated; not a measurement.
{"formula": "In2UBr4F2", "space_group": "C2/m", "property": "band gap", "method": {"name": "HSE06, without phonons or spin–orbit coupling", "program": "dft", "known_error": "We have no test on such magnets, and in our tests on four magnetic dioxides of actinides HSE06 missed the measured gap by 0.3 eV on average."}, "notes": ["The least direct gap is taken within one spin.", "Spin–orbit coupling, which is left out, splits a partly filled f shell, and may change this gap markedly.", "Coordinates of k are in the reciprocal axes of the conventional cell.", "The remaining notes are on the crystal's structure and ground state.", "A partly filled 5f shell has several states in r²SCAN, and a calculation can end in one that is up to 0.1 eV per atom above the lowest, with another gap and another ranking of the magnetic orders.", "The ground state's moments on uranium are the spins alone, without the orbital moments that spin–orbit coupling brings. The real moments on uranium, and their order, may be quite different, or they may vanish.", "r²SCAN puts the filled 5f levels of uranium too high and the empty ones too low, so the real gap may be much wider than r²SCAN's, as it was by 1.5 to 2 eV in our tests of three dioxides.", "r²SCAN+rVV10 can choose the wrong magnetic order, or give one to a crystal that really has none."], "caution": "The crystal's structure or ground state is in some doubt; see the notes after the results.", "values": {"band_gap_eV": 3.25, "gap_type": "indirect", "valence_top_at": "zone-boundary point k = (0.5, 0.5, −0.5)", "conduction_bottom_at": "zone-boundary point k = (1, 0, 0)", "least_direct_gap_eV": 3.37, "least_direct_gap_at": "zone-boundary point k = (0.5, 0.5, −0.5)", "band_gap_with_spin_orbit_eV": null}, "structure": {"cell": {"a": 11.648, "b": 7.86, "c": 5.613, "beta": 97.02}, "sites": [["In", "4i", 0.3298, 0, 0.7085], ["U", "2a", 0, 0, 0], ["Br", "8j", 0.1182, 0.2579, 0.771], ["F", "4i", 0.1357, 0, 0.2717]], "relaxed_in": "r²SCAN+rVV10", "starting_structure": "a calculated one from the Alexandria database"}, "ground_state": {"method": "r²SCAN+rVV10", "program": "dft", "energy_above_hull_meV_per_atom": 85, "band_gap_eV": 1.38, "band_gap_with_spin_orbit_eV": 1.18, "magnetic_order": "ferromagnetic", "kind_of_order_is_decided_in_this_method": false}, "notes_on_the_results": {"notes": ["Both edges belong to the majority spin.", "HSE06 with spin–orbit coupling isn't set up here for magnets. The change that the coupling makes in r²SCAN+rVV10 would leave a gap of 3.06 eV, but what it does to this partly filled shell there needn't hold in HSE06.", "The remaining notes are on the crystal's structure and ground state.", "The crystal's strongest bonds, judged by their lengths, formed layers before its relaxation, and now form a three-dimensional network.", "The magnetic order is undecided, since the lowest states are too close to rank with confidence.", "The gap depends on the order: in r²SCAN+rVV10 and on the same k-points, another state, with opposed spins and no net moment, has a gap that is 0.05 eV wider."]}, "run_times": {"this_property": ["HSE06 single point with band energies, 2 runs (9 atoms, 36 k-points, bands at 4 k-points, spin-polarised): 2.0 min each on 16 vCPUs.", "PBEsol+U single point, 2 runs (9 atoms, 12 k-points, spin-polarised): 7 to 19 s each on 4 vCPUs (Intel Xeon).", "PBEsol+U search for the lowest filling of the orbitals (9 atoms, 12 k-points, spin-polarised, light settings): 98 s on 4 vCPUs (Intel Xeon).", "Together these used 72 vCPU-minutes."]}}